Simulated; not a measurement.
{"formula": "WCrB", "space_group": "Pmma", "property": "magnetic ground state among collinear orders", "method": {"name": "r²SCAN", "program": "dft", "known_error": "On metals of V to Ni other than oxides and halides in our tests, it told rightly whether a magnet has a net moment or is an antiferromagnet in 82 of 96, made strong magnets' net moments 14% too large on average, and gave moments to 13 of 22 that have no magnetic order. Its competing phases and elements may have used any of our builds. Put on one zero, their energies agreed within 0.13 meV per atom in nine of ten, but about one magnetic run in fifty ended in another state."}, "notes": ["The moments are spins alone, and a site's is that within a sphere whose radius is about 0.4 of its atom's shortest bond.", "A label such as W1 counts that element's sites, in the structure's order.", "The values with spin–orbit coupling rest on a further run, with no atom moved and the spins started along c. All the others leave it out.", "Moments that are too large can reverse the polarisation's sign, as they do in iron.", "r²SCAN puts the magnetic metals Cr, Fe and Co too low in energy beside many of their compounds, so one that has been made can seem unstable, most of all where that element is among its competing phases.", "In our tests r²SCAN made most magnetic metals' net moments too large, a few by over half. A weak moment can be several times too large, and even a large one may not be real."], "caution": "Some of these results are doubtful; see the notes after them.", "values": {"magnetic_order": "ferromagnetic", "kind_of_order_is_decided_in_this_method": false, "net_moment_μB_per_formula_unit": 0.43, "magnetisation_T": 0.16, "site_moments_μB": {"W1": -0.1, "W2": -0.07, "Cr1": 0.3, "Cr2": 0.59, "B1": -0.04}, "spin_polarisation_at_fermi_level_percent": -32, "with_spin_orbit": {"sizes_of_spin_moments_μB": {"Cr": {"from": 0.29, "to": 0.58}}, "net_spin_moment_μB_per_formula_unit": 0.42}, "without_it_on_the_same_k_points": {"sizes_of_spin_moments_μB": {"Cr": {"from": 0.29, "to": 0.59}}, "net_spin_moment_μB_per_formula_unit": 0.43}, "list_of_orders": [{"order": "parallel spins", "energy_meV_per_magnetic_atom": 0}, {"order": "spins opposed in none of the Cr2–Cr2 pairs at 2.68 Å, none at 3.05 Å, all of the Cr1–Cr2 pairs at 4.04 Å and all of the Cr2–Cr2 pairs at 5.81 Å", "energy_meV_per_magnetic_atom": 3.2}, {"order": "spins opposed in none of the Cr2–Cr2 pairs at 2.68 Å, all at 3.05 Å and all at 5.81 Å (0.5 μB on only 2/3 of the Cr)", "energy_meV_per_magnetic_atom": 8.6}]}, "structure": {"cell": {"a": 10.388, "b": 3.05, "c": 6.081}, "sites": [["W", "2e", 0.25, 0, 0.1516], ["W", "4i", 0.048, 0, 0.7689], ["Cr", "2f", 0.25, 0.5, 0.8023], ["Cr", "4j", 0.1222, 0.5, 0.4298], ["B", "2e", 0.25, 0, 0.5554], ["B", "4j", 0.0888, 0.5, 0.0548]], "relaxed_in": "r²SCAN", "starting_structure": "a calculated one from the Alexandria database"}, "ground_state": {"method": "r²SCAN", "program": "dft", "energy_above_hull_meV_per_atom": 29}, "notes_on_the_results": {"notes": ["By their coarse meshes of k-points, the list's energies can be several meV off.", "The polarisation is averaged over about 0.1 eV, and is negative since it favours the minority spin.", "Another structure of this formula, one from Alexandria in space group Pnma, lies 13 meV per atom below the crystal.", "The magnetic order is undecided, since the lowest states are too close to rank with confidence. One of them has opposed spins and no net moment, and the values are for another.", "This is the lowest state found from 25 collinear starts. The list's distances and energies, per Cr, are from rougher runs with fewer k-points, on the structure relaxed from parallel spins. With the two compared states relaxed and with the full k-points, the best other state lies 2.9 meV per Cr higher. The list leaves out further states, from +11.0 up."]}}